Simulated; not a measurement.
{"formula": "Pd3Te2", "space_group": "R32", "property": "orbital make-up of the electronic states", "method": {"name": "r²SCAN, with Löwdin's projections of the states", "program": "our DFT code", "known_error": "In our tests on 61 crystals, our DFT code and VASP agreed within 0.05 eV on a centre and 1 point on a share nine times in ten, but another choice of orbitals often changes a share by 10 to 60% of itself, and typically moves a centre by 0.1 eV, or by 0.3 for an early metal's d and 0.7 for a metal's p."}, "notes": ["Our DFT code projects the states on free atoms' orbitals, made orthogonal by Löwdin's method, and our own script averages over energy, so counts and shares are approximate.", "A shell's centre is the mean energy of the middle 80% of its filled states, over all its element's atoms, and its marks are the means around their 10% and 90% points. Its count includes its share of the bonds, so a formally empty shell has one too.", "Energies are from the Fermi level, and states are counted down to −12 eV, or −17 for Te 5s and Te 5p. A shell may have gaps between its marks, so its centre is a mean and needn't be a level. Weight in a distant band can pull a mark far out, and the centre too.", "Densities of states are of both spins, and are converged to about 5%, except beside narrow peaks and in dips. Those at the Fermi level are averaged over about 0.1 eV, so beside a steep edge they take in its tail.", "The rest of the states lies in shells that aren't named, such as most elements' outer s, or in no orbital, as between the atoms. Most metals' empty p shells aren't projected on, so their neighbours' counts and shares take in part of that weight.", "These states are calculated without spin–orbit coupling, which would split Te 5p."], "structure": {"cell": {"a": 6.8, "c": 8.066}, "sites": [["Pd", "9d", 0.2451, 0, 0], ["Te", "6c", 0, 0, 0.2611]], "relaxed_in": "r²SCAN", "starting_structure": "a calculated one from the Open Quantum Materials Database"}, "values": {"filled_shells": {"Pd 4d": {"electrons_per_atom": 9.2, "centre_eV": -3.08, "lower_mark_eV": -5.1, "upper_mark_eV": -1.6}, "Te 5s": {"electrons_per_atom": 1.8, "centre_eV": -12.12, "lower_mark_eV": -12.8, "upper_mark_eV": -6.0}, "Te 5p": {"electrons_per_atom": 4.1, "centre_eV": -4.04, "lower_mark_eV": -6.0, "upper_mark_eV": -0.8}}, "states_at_the_fermi_level_per_eV_per_atom": 0.34, "mean_states_per_eV_per_atom_in_ranges_from_the_fermi_level": {"−1.5 to 0 eV": 0.57, "−0.3 to 0 eV": 0.37, "0 to 0.3 eV": 0.29, "0 to 1.5 eV": 0.51}, "shares_at_the_fermi_level_percent": {"Pd 4d": 46, "Te 5p": 42, "Te 5s": 4, "the rest": 7}, "states_at_the_fermi_level_per_eV_per_atom_of_its_element": {"Pd 4d": 0.26, "Te 5s": 0.038, "Te 5p": 0.36}}, "ground_state": {"method": "r²SCAN", "program": "our DFT code", "energy_above_hull_meV_per_atom": 0, "magnetic_order": "none"}, "notes_on_the_results": {"notes": ["Within 1.5 eV of the Fermi level the density of states, per eV and atom and averaged over about 0.1 eV, is highest (0.99) at +1.10 eV. It stays above half of that from +0.58 to +1.33 eV. Within 1.5 eV of the Fermi level it is lowest (0.18) at the upper end of that range."]}, "run_times": {"this_property": ["Our DFT code, r²SCAN single point with density of states (5 atoms, 8×8×8 k-mesh, 14×14×14 k-mesh for the density of states): 53 s on 4 vCPUs (AMD EPYC)."]}}